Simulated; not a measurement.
{"formula": "La2CoN2", "space_group": "I4/mmm", "property": "magnetocrystalline anisotropy and orbital moments", "method": {"name": "r²SCAN with spin–orbit coupling, in the projected form, by second variation, summed by tetrahedra", "program": "dft", "known_error": "On 20 ferromagnetic metals in our tests, given their measured structures and orders, it had the measured easy direction for 16 and the anisotropy constant within a factor of two for 10, but another order can reverse its sign. r²SCAN has no unique form for spins that can tilt. On 60 random magnets with small cells, in the DFT code but with smearing, older PAW data and coarser k-meshes, the spin–orbit part in its multicollinear form, which we trust less, differed from the projected form's by a median of 21%, and had the other sign for 6. In the projected form, second variation came within 10% of self-consistent runs for 56 of the 58 of those that had both."}, "notes": ["In the calculated order, spins are opposed in all of the Co–Co pairs at 3.79 Å and in none at 5.36 Å. The real crystal's pattern can be another.", "The anisotropy is for 0 K, and includes the dipolar energy. We haven't tested the orbital moments against measurements.", "The remaining notes are on the crystal's structure and ground state.", "r²SCAN can give a metal moments that are too large, or that the real one lacks, and can choose the wrong order.", "r²SCAN puts the magnetic metals Cr, Fe and Co too low in energy beside many of their compounds, so this crystal's energy above the hull may be too high."], "caution": "The crystal's structure or ground state is in some doubt; see the notes after the results.", "values": {"anisotropy_constant_MJ_per_m3": -0.58, "anisotropy_energy_meV_per_magnetic_atom": -0.31, "easy_plane_at_right_angles_to": "c", "direction_is_clear_of_the_k_point_error": true, "orbital_moments_μB": {"spins along c": {"Co": 0.045}, "spins along [110]": {"Co": 0.08}}}, "structure": {"cell": {"a": 3.792, "c": 11.984}, "sites": [["La", "4e", 0, 0, 0.3562], ["Co", "2a", 0, 0, 0], ["N", "4e", 0, 0, 0.1518]], "relaxed_in": "r²SCAN", "starting_structure": "a calculated one from the Alexandria database"}, "ground_state": {"method": "r²SCAN", "program": "dft", "energy_above_hull_meV_per_atom": 57, "magnetic_order": "antiferromagnetic", "kind_of_order_is_decided_in_this_method": false}, "notes_on_the_results": {"notes": ["Spin–orbit coupling is added to the collinear state by second variation. In r²SCAN the spin moments within atomic spheres are Co ±1.51, N ±0.10 μB.", "The spins lie in the plane at right angles to c. Along c they cost 0.311 meV per magnetic atom more, so K = −0.58 MJ/m³, to within about 0.01 from the k-points and how they are summed. Within the plane, [110] is easier than [1 −1 0] by 0.060 meV per magnetic atom. The order has less symmetry than the crystal, and this is for the domain whose spins are reversed by the shortest step along [1 −1 1] and kept by that along [111].", "In meV per magnetic atom, the energy along [110] less that along c is made of −0.320 from spin–orbit coupling in second variation with smearing, −0.007 from removing the smearing and +0.016 from the dipolar fields between the atoms (without a sample's shape). Half the change in each element's spin–orbit energy is La +0.011, Co −0.310, N −0.018. That splits what two elements cause together equally between them, and would add up to the first part if second order were exact.", "Orbital moments are means over a site's atoms, projected on orthogonalised (Löwdin) atomic orbitals, in second variation, and positive where parallel to the atom's spin.", "The dipolar part is summed over the spin density of the run without spin–orbit coupling. It leaves out each atom's field on itself, taking an atom to be all the points that lie nearest to it. With touching spheres as the atoms, it would be +0.017 meV per magnetic atom, in place of +0.016.", "In its projected form, r²SCAN sees the spin density only along the direction that is being tested, so a tilt of the spins away from that direction has no exchange field.", "The finest k-mesh has 2,400 points. The directions' energies are summed on it by tetrahedra, which have no smearing but converge more slowly with the k-mesh. The density, the spin and orbital moments and the elements' shares have a Gaussian smearing of 0.1 eV. The PAW data and the cutoff, of 561 eV, are the defaults of the DFT code.", "The remaining notes are on the crystal's structure and ground state.", "The magnetic order is undecided, since the lowest states are too close to rank with confidence.", "A non-collinear magnetic order, of which none was calculated, is likely to be lower."]}, "run_times": {"this_property": ["r²SCAN single point (10 atoms, 300 k-points, spin-polarised): 1.9 min on 4 vCPUs (Intel Xeon).", "NumPy and SciPy, dipolar sum over the spin density: 54 s on 4 vCPUs (Intel Xeon).", "r²SCAN single point with force-theorem magnetic anisotropy, continued from the converged state (10 atoms, 300 k-points, 2,400-point k-mesh for the non-self-consistent bands, spin-polarised): 11 min on 4 vCPUs (Intel Xeon).", "Together these used 55 vCPU-minutes."]}}